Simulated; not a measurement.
{"title": "Diffusion of Mg through Ta₂C, by Ta vacancies", "series": ["Guests in Ta₂C, on the Ta site", "Mg in conducting carbides, on a metal's site"], "method": "Plane-wave PAW DFT in our DFT code, in a neutral periodic cell of the ideal crystal, of fixed size, at 0 K, with no zero-point energy or spin–orbit coupling. The learned potential PET-OMat-S 1.0 proposed starting structures, and gives none of the values. r²SCAN relaxed them with quicker settings: a 2×2×2 k-mesh, a smearing of 0.2 eV, coarser grids, larger cores for a host's late metals, and plane waves that fade out around 390 eV. r²SCAN's energies are single points at those structures, on a 6×6×6 mesh (interpolated from a coarser one) with that cutoff at 390 eV and a search for lower electronic and magnetic states, and are extrapolated from a smearing of 0.1 eV to none. PBEsol, RPBE and optB86b-vdW gave single points on the coarse mesh, with spin only where r²SCAN has moments and with those structures stretched to each one's own lattice, and take r²SCAN's correction for the mesh. Tantalum has 13 valence electrons.", "search": "The potential found 17 forms and tried 70 paths between them. r²SCAN then made 17 relaxations, screened the saddles that could matter by single points, and made 8 climbing-image elastic bands, from bent starts. No saddle's vibrations were calculated. The search allows one vacancy, within 5.5 Å of the guest, and at most one host atom on a wrong site, so it leaves out clusters of vacancies. This is diffusion through the perfect lattice, while in a real film grain boundaries are often much faster.", "definitions": "The migration barrier is the highest saddle of the lowest path found on which the guest can travel without end, over the defect's lowest form. The pair has to travel as a whole, so the vacancy must also get round the guest, or leave it and come back. A binding energy is positive where the two attract. The activation energies are the highest saddle over the lone guest on its site, with and without the cost of making the vacancy, and hold at low temperature while few guests are paired. But where a vacancy costs less than the binding energy, most guests on these sites are paired in equilibrium, so the one with equilibrium vacancies counts from the pair, and equals the migration barrier. Clusters aren't allowed for. A guest that prefers another sort of site has to pay that difference too. A removed host atom goes to a reservoir at either of two limits. Each is where the host meets that pure element (body-centred cubic Ta; diamond) or, if that comes first, where the other element's vacancies cost nothing. Each method has its own limits, which are named as in r²SCAN. These are outer bounds, which ignore antisites, the host's other compounds and any that the guest would form. A relaxation volume is by how much the defect would swell the crystal at a fixed shape (which the bulk modulus also assumes), and directions are on the conventional cell's three axes.", "known_errors": "Against measurements, the main method's activation energies with equilibrium vacancies, taken at a pure element's chemical potential or midway between the two and not at these records' narrower limits, were 51% off on average (2.25 eV, and at worst 101% too high, for Mo in MoSi₂) for 10 cases in TiC, ZrC, NbC, NiAl, MoSi₂, TiSi₂, CoSi₂ and TiN, and 9 were too high. That misses our mark for the values. The other functionals erred alike. The cell's size and the search's limits explain a part. The rest, which wasn't tested, is probably that real samples are off stoichiometry, and diffuse by clusters of defects or along boundaries. So diffusion in a real film may be many decades faster. The barrier wasn't checked apart from the other terms. In tests, a final mesh 1.6 times as dense moved 9 barriers by 0.01 eV on average (0.4% of their size, and 0.03 eV at most), and 21 vacancies' formation energies by 0.03 eV on average (1.4% of their size, and 0.13 eV at most). Cells of twice the size moved 14 barriers by 0.09 eV on average (3.0% of their size, and 0.39 eV at most), and 12 vacancies' formation energies by 0.07 eV on average (2.3% of their size, and 0.29 eV at most). VASP in our DFT code's place moved 7 barriers by 0.01 eV on average (0.3% of their size, and 0.02 eV at most), and 4 vacancies' formation energies by 0.01 eV on average (0.3% of their size, and 0.02 eV at most). The search can miss a lower path or form. Of 53 routes that a test searched again, twice as hard and with other potentials, 4 ended with a saddle or a resting form over 0.1 eV lower, and 2 with one that much higher, by up to 23% of the barrier. Binding energies are less sure in proportion. The denser mesh moved 7 of them by 0.03 eV on average (9% of their size, and 0.06 eV at most), and the larger cells moved 10 by 0.04 eV (10%, and 0.14 eV at most).", "host": {"name": "Ta₂C", "structure": "anti-CdI₂ type", "space_group": "P-3m1 (164)", "r²SCAN lattice constants, Å": [3.11, 3.11, 4.942], "r²SCAN bulk modulus, GPa": 270, "supercell": "108 sites, at least 11.85 Å from their images", "formation energy, eV per atom": {"r²SCAN": -0.73, "PBEsol": -0.67, "RPBE": -0.66, "optB86b-vdW": -0.66}, "r²SCAN mean Bader charges, e": {"Ta": 1.0, "C": -2.01}, "r²SCAN chemical potentials, in eV from the pure elements'": {"Ta-rich": {"Ta": 0.0, "C": -2.19}, "C-rich": {"Ta": -1.1, "C": 0.0}}}, "values": {"migration barrier, eV": {"r²SCAN": 3.76, "PBEsol": 3.77, "RPBE": 3.65, "optB86b-vdW": 3.59}, "vacancy's formation energy, eV": {"against pure Ta": {"r²SCAN": 5.46, "PBEsol": 5.68, "RPBE": 5.16, "optB86b-vdW": 5.49}, "Ta-rich": {"r²SCAN": 5.46, "PBEsol": 5.68, "RPBE": 5.16, "optB86b-vdW": 5.49}, "C-rich": {"r²SCAN": 4.36, "PBEsol": 4.68, "RPBE": 4.17, "optB86b-vdW": 4.5}}, "activation energy with equilibrium vacancies, eV": {"Ta-rich": {"r²SCAN": 8.47, "PBEsol": 8.58, "RPBE": 8.0, "optB86b-vdW": 8.27}, "C-rich": {"r²SCAN": 7.37, "PBEsol": 7.58, "RPBE": 7.01, "optB86b-vdW": 7.27}}, "binding energy of the lowest pair, eV": {"r²SCAN": 0.74, "PBEsol": 0.88, "RPBE": 0.81, "optB86b-vdW": 0.81}, "activation energy at a fixed concentration of vacancies, eV": {"r²SCAN": 3.01, "PBEsol": 2.9, "RPBE": 2.84, "optB86b-vdW": 2.78}, "r²SCAN binding energy of a pair 4.94 Å apart, partly with the quicker settings, eV": -0.03, "the path's highest hop that moves the guest": {"in which": "the guest moves 3.1 Å", "its top over the lowest pair, eV": {"r²SCAN": 2.73, "PBEsol": 2.7, "RPBE": 2.59, "optB86b-vdW": 2.63}}, "directions": "That barrier is for travel within the (0 0 1) plane or any equivalent. A vacancy that goes further than 5.5 Å from the guest wasn't tried, and might open more directions at that barrier.", "migration barrier in all three dimensions (an upper bound), eV": {"PBEsol": 6.31, "RPBE": 6.14, "optB86b-vdW": 6.21}}, "rates": {"about": "Each is log₁₀ of a rate in s⁻¹, as ν exp(−E/kT) with that functional's energy. ν is 3.2 THz, the frequency in a sine-shaped well of the limiting hop's r²SCAN height, length and mass. That leaves out the entropy and the number of equivalent hops, which can add two or more decades, and an error of 0.1 eV is 0.75 decades at 400 °C.", "one pair's passages over the highest saddle": {"100 °C": {"r²SCAN": -38.2, "PBEsol": -38.4, "RPBE": -36.9, "optB86b-vdW": -35.9}, "400 °C": {"r²SCAN": -15.6, "PBEsol": -15.7, "RPBE": -14.9, "optB86b-vdW": -14.4}, "800 °C": {"r²SCAN": -5.1, "PBEsol": -5.2, "RPBE": -4.7, "optB86b-vdW": -4.3}}}, "the lowest form, in r²SCAN": {"form": "The guest is on a site of Ta, 0.08 Å from its centre. Empty site: Ta (3.0 Å from the guest).", "guest's nearest atoms' distances, Å": {"C": [2.28, 2.28, 2.29]}, "guest's moment, μB": 0.0, "relaxation volume, Å³": -1.0, "atoms around the guest (x y z from it, Å)": "C 1.60 -0.91 1.35; C 0.02 1.84 1.35; C -1.59 -0.92 1.37; Ta 0.05 -1.83 -2.40; Ta -1.56 0.96 -2.40; Ta -3.07 0.00 0.09; Ta -1.54 -2.65 0.09; Ta -1.52 2.67 0.09; Ta 1.56 -2.65 0.09; Ta -1.52 0.89 2.57; Ta 0.01 -1.76 2.57; Ta 1.54 0.89 2.56; Ta 3.15 -0.04 0.11; Ta 1.54 2.75 0.11"}, "the highest saddle, in r²SCAN": {"on a hop in which": "an atom of Ta moves 3.11 Å", "that atom's nearest atoms' distances, Å": {"Ta": [2.71, 2.75, 2.76, 3.31, 3.33, 3.44, 3.48], "C": [2.78, 2.84, 2.87, 2.99], "Mg": [2.82]}, "guest's nearest atoms' distances, Å": {"C": [2.2, 2.28, 2.29], "Ta": [2.82]}, "guest's moment, μB": 0.0, "relaxation volume, Å³": -2.6, "atoms around the guest (x y z from it, Å)": "C -0.05 1.76 1.32; C 1.57 -1.01 1.31; C -1.62 -1.01 1.27; Ta -0.79 -2.40 -1.24; Ta 1.49 2.58 0.03; Ta 1.53 0.76 -2.46; Ta -1.59 2.56 0.03; Ta 1.49 0.79 2.52; Ta -1.64 0.75 -2.44; Ta 3.04 -0.10 0.03; Ta -0.08 -1.88 2.43; Ta -1.58 0.80 2.52; Ta -3.07 -0.17 0.02; Ta 1.60 -2.79 0.06"}, "path": {"about": "Energies here are r²SCAN's with the quicker settings, over form A, which is the lowest with the final ones. These hops can be repeated without end, and each round advances the guest by 1.56 Å along [1 1 0] on average.", "forms": {"A": {"energy, eV": 0.0, "form": "The guest is on a site of Ta, 0.08 Å from its centre. Empty site: Ta (3.0 Å from the guest)."}, "B": {"energy, eV": 0.86, "form": "The guest is on a site of Ta, 0.06 Å from its centre. Empty site: Ta (3.1 Å from the guest)."}}, "hops": [{"from": "A", "to": "B", "in which": "an atom of Ta moves 3.11 Å", "top, eV": 3.75}, {"from": "B", "to": "B", "in which": "the guest moves 3.1 Å", "top, eV": 2.69}, {"from": "B", "to": "A", "in which": "an atom of Ta moves 3.11 Å", "top, eV": 3.75}, {"from": "A", "to": "A", "in which": "the guest moves 2.91 Å", "top, eV": 1.34}]}, "run_times": ["r²SCAN relaxation of the perfect supercell, in our DFT code (108 atoms): 64 s on 16 vCPUs (AMD EPYC).", "r²SCAN single points at the full cutoff, on the fine mesh with a search for lower electronic states, and on the coarse mesh, in our DFT code, 2 runs (107 to 108 atoms): 641 to 657 s each on 16 vCPUs (AMD EPYC).", "single points in PBEsol, RPBE, optB86b-vdW, in our DFT code, 2 runs (107 to 108 atoms): 102 to 114 s each on 8 vCPUs (AMD EPYC).", "relaxations of a reference crystal or molecule in each functional, in our DFT code, 8 runs (1 to 8 atoms): 4 to 23 s each on 8 vCPUs (AMD EPYC).", "a search for forms and paths with the learned potential PET-OMat-S 1.0, which only proposes structures (107 atoms): 513 s on 8 vCPUs (AMD EPYC).", "a stretch of the search for the lowest path, which is many r²SCAN relaxations and elastic bands, in our DFT code (107 atoms): 173 s on one H100.", "r²SCAN single points at the full cutoff, on the fine mesh with a search for lower electronic states, and on the coarse mesh, in our DFT code, 5 runs (107 to 108 atoms): 27 to 46 s each on one H100.", "single points in PBEsol, RPBE, optB86b-vdW, in our DFT code, 2 runs (107 to 108 atoms): 10 to 23 s each on one H100.", "a search for single sites' forms with the learned potential PET-OMat-S 1.0, which only proposes structures, 2 runs (107 to 108 atoms): 53 to 214 s each on 4 vCPUs (AMD EPYC, Intel Xeon).", "r²SCAN relaxations of one site, in our DFT code, 2 runs (107 to 108 atoms): 76 to 220 s each on 8 vCPUs (AMD EPYC, AMD EPYC 9755)."]}